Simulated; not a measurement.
{"formula": "PbSmInBr6", "space_group": "P-31c", "property": "effective masses", "method": {"name": "r²SCAN+rVV10 without spin–orbit coupling or phonons, as the bare bands' conductivity masses, averaged over each edge's carriers at 300 K", "program": "Our DFT code and BoltzTraP2 26.3.1", "known_error": "Without spin–orbit coupling, masses in compounds of Tl, Pb, Bi, Po or At can be far off, and in our tests on two lead chalcogenides were about four times the measured ones or more."}, "notes": ["A carrier's mass is the harmonic mean over directions.", "The distance to the next band is the least at one k-point, among the states within 0.1 eV of the edge.", "Spin–orbit coupling on its heavy atoms can change the masses markedly.", "Real 4f levels, which are left out, can lie within the gap, and then take the place of a band edge.", "Coordinates of k are in the reciprocal axes of the conventional cell.", "The remaining notes are on the crystal's structure and ground state.", "Sm is calculated as trivalent, with its 4f electrons held in the core, so their moment and levels are left out. Its PAW file is pslibrary's, regenerated with an added f projector that was set by agreement with VASP.", "Sm's empty 4f level may really lie below the conduction band, and narrow the gap.", "The gap in r²SCAN+rVV10 is usually too narrow, unless a real 4f level lies inside it.", "With spin–orbit coupling a gap in r²SCAN+rVV10 is usually too narrow, so it needn't be nearer the real one than the gap without.", "The ground state's values with spin–orbit coupling are our DFT code's without it, plus the changes that VASP finds in r²SCAN, since our DFT code can't add it with our PAW files that hold 4f electrons in the core."], "caution": "Some of these results are doubtful; see the notes after them.", "values": {"electron_mass_mₑ": 2.0, "electron_masses_by_direction_mₑ": {"in the ab plane": 2.5, "along c": 1.4}, "electron_density_of_states_mass_mₑ": 5.2, "effective_density_of_conduction_states_at_300_K_per_cm3": 3e+20, "conduction_bottom_at": "M", "distance_to_the_next_conduction_band_eV": 0.0, "hole_mass_mₑ": 1.4, "hole_masses_by_direction_mₑ": {"in the ab plane": 1.0, "along c": 5.7}, "hole_density_of_states_mass_mₑ": 1.5, "effective_density_of_valence_states_at_300_K_per_cm3": 4.6e+19, "valence_top_at": "Γ", "distance_to_the_next_valence_band_eV": 0.0}, "structure": {"cell": {"a": 7.595, "c": 13.392}, "sites": [["Pb", "2c", "1/3", "2/3", 0.25], ["Sm", "2d", "2/3", "1/3", 0.25], ["In", "2b", 0, 0, 0], ["Br", "12i", 0.0162, 0.3718, 0.6264]], "relaxed_in": "r²SCAN+rVV10", "starting_structure": "a calculated one from the Alexandria database"}, "ground_state": {"method": "r²SCAN+rVV10", "program": "our DFT code", "energy_above_hull_meV_per_atom": 56, "magnetic_order_without_4f_moments": "none"}, "notes_on_the_results": {"notes": ["HSE06 puts the conduction bottom near k = (0.36, 0.27, 0.25), so the electrons' masses may differ from these.", "The remaining notes are on the crystal's structure and ground state.", "The ground state's band edges weren't searched for again with spin–orbit coupling, so its gap with that may be too wide."]}, "run_times": {"this_property": ["Our DFT code, r²SCAN+rVV10 single point with band energies, 6 runs (18 atoms, 18 k-points): from 20 s (bands at 12 k-points) to 92 s (bands at 320 k-points) on 16 vCPUs (Intel Xeon), summing to 5.2 min.", "BoltzTraP2, band interpolation and Boltzmann transport (18 atoms, 12 bands, 587 irreducible k-points): 11 s on 4 vCPUs (AMD EPYC).", "Together these used 84 vCPU-minutes."]}}